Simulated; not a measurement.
{"step": "H2O* → OH* + H*", "covered_by": "(EtCp)*, 3 in the cell, or 1.9 a nm²", "abbreviations": {"EtCp": "ethylcyclopentadienyl, C7H9"}, "face": "Rh(111)", "about": "Part of a network of reactions for the thermal atomic layer deposition of Rh on itself. The slab was cut from the crystal at rev-vdW-DF2's lattice (a = 3.811 Å), and is 6.6 Å thick, with its lowest 50% of atoms held. In rev-vdW-DF2's tests of this slab with Cl, CO and an adatom, a finer k-mesh than the energies' moved an energy of adsorption by up to 0.01 eV (0.6%), a wider cell (where the site was the same) by 0.04 eV (2.1%), and more held layers by 0.06 eV (3.0%), where the percentages are of those energies' mean size. The clean slab has no moment in rev-vdW-DF2, but r²SCAN+rVV10 has a magnetic state that is 3 meV an atom lower, which isn't used.", "method": "Plane-wave PAW DFT in our DFT code. rev-vdW-DF2 made the structures and vibrations, from starts that learned potentials proposed, and r²SCAN+rVV10, optB88-vdW and RPBE are single points on those structures. optB88-vdW is close kin to rev-vdW-DF2, so their agreement shows little. RPBE has no dispersion, so it binds large fragments too weakly, to the slab and to each other. A star marks what is adsorbed. Energies are electronic, with no zero-point energy unless they say so. PET-MAD ran with D3 dispersion. The slab is Rh100, with its lowest 50 atoms held, in a cell of 1.57 nm² by 25 Å, with a dipole correction. Its k-mesh is 2×2 shifted for structures and 3×3 for energies, which are extrapolated from a Gaussian smearing of 0.2 eV. Each energy had a search for lower electronic states. rev-vdW-DF2's also tested for a magnet, and the other methods have spin only where it found one. In a bond or a structure the slab's atoms are marked (s) and the layer's (l), and z is from the slab's highest atom under the layer alone. Atoms count as bonded within 1.22 times the sum of their covalent radii plus 0.1 Å, and hollows of different stacking aren't told apart. Wavenumbers are with the slab held still, so by the reduced mass the stretch of a bond to one of its atoms is too low, by up to about half where that atom is much the lighter. The layer is held still too, so the stretch of a heavy atom's bond to one of its light atoms can be several times too low. The layer's copies are spectators, and whatever the equation names is added to them. Every structure has that same count, which stay whole on the slab but are arranged anew, and its energy is taken against the layer alone, as its own search arranged it, which needn't be the lowest way. What is added can squeeze the spectators into the rest of a small cell, which can cost more than on a wide face at this coverage. Only a metal atom that is added, bare or in a complex, may bond to spectators, and not if one of its ligands is their like. Any other bond to one counts as another species, and so as another step. Whether such a layer would form, or last at a process's temperature, isn't tested here. Each reactant and product is at its lowest found, in a cell of its own with the whole layer.", "the_layer_alone_in_rev-vdW-DF2": {"copies_by_their_bonds": {"C to 1 Rh (×5)": 3}}, "search": "The learned potential PET-MAD began 18 scans and 40 guesses with the bonds half made, tried tops in 64 further arrangements of the spectators, and refined the lowest. DFT tried 3 of its lowest paths, and a lower one may exist. Moves between sites, of the spectators too, are taken to be faster than the step.", "known_errors": ["Against 15 barriers of small molecules on Ru, Rh, Ir and NiAl, derived from measurements (three are those of functionals that match molecular beams, one of them RPBE), the mean absolute error was 0.41 eV (46% of the mean size) in rev-vdW-DF2, 0.50 (55%) in r²SCAN+rVV10, 0.35 (39%) in optB88-vdW and 0.16 (18%) in RPBE. On average rev-vdW-DF2 put the 7 from the gas 0.56 eV (77%) too low, the 5 splittings on the surface 0.29 eV (31%) too low and the 3 recombinations 0.28 eV (22%) too high. In rev-vdW-DF2, 29 differences between them of over 0.2 eV (0.87 on average) were 58% off, and 86% had the right sign. So rev-vdW-DF2 missed our pass mark (0.2 eV and 25%, with differences under 50% off and 85% right in sign). RPBE met it. Trends between faces are barely tested. No measured case had a halogen, a precursor or a large ligand, or was on Mo or a silicide.", "That check is of clean faces. Among spectators only two values were checked, water's binding among O on Ru and CO's barrier to burning among O on Rh (with 0.44 of a layer, against the measured 0.5), and the mean absolute error was 0.18 eV (20% of the mean size) in rev-vdW-DF2, 0.33 (37%) in r²SCAN+rVV10, 0.18 (21%) in optB88-vdW and 0.27 (30%) in RPBE. These are too few for a pass.", "A lower arrangement may exist. A fragment that is no step's reactant has seldom had such a start.", "Of 161 random states and tops on covered faces, a search twice as long from another seed found one lower by over 0.1 eV for 29 (18%), by 1.12 eV at most, and only a higher one for 25. It found one for 1 of the 2 that had none.", "In 14 random cases with no spin in the narrower cells, VASP's r²SCAN+rVV10 gave the saddles' heights over their two ends within 0.008 eV of this program's on average (1.0% of their mean size), and 0.04 eV at worst."], "outcome": "The top is a saddle that was converged on DFT's forces, with a negative curvature along its mode. DFT relaxations from its two sides gave the structures before and after it. Those could stop at 0.05 eV/Å, so either may be a shelf and no true minimum.", "top_above_the_reactants_eV": {"covered": {"rev-vdW-DF2": 0.75, "r²SCAN+rVV10": 0.71, "optB88-vdW": 0.78, "RPBE": 1.03, "range": "0.32 eV, 39% of their mean size (0.07 eV without RPBE)"}, "clean": {"rev-vdW-DF2": 0.92, "r²SCAN+rVV10": 0.97, "optB88-vdW": 0.95, "RPBE": 1.01}}, "top_above_the_free_molecule_eV": {"covered": {"rev-vdW-DF2": 0.3, "r²SCAN+rVV10": 0.2, "optB88-vdW": 0.29, "RPBE": 0.94, "range": "0.74 eV, 171% of their mean size (0.10 eV without RPBE)", "signs": "agree"}, "clean": {"rev-vdW-DF2": 0.41, "r²SCAN+rVV10": 0.32, "optB88-vdW": 0.44, "RPBE": 0.93}}, "top_above_the_products_eV": {"covered": {"rev-vdW-DF2": 0.82, "r²SCAN+rVV10": 0.96, "optB88-vdW": 0.8, "RPBE": 0.73, "range": "0.23 eV, 28% of their mean size (0.16 eV without RPBE)"}, "clean": {"rev-vdW-DF2": 0.95, "r²SCAN+rVV10": 1.14, "optB88-vdW": 0.94, "RPBE": 0.77}}, "reaction_energy_eV": {"covered": {"rev-vdW-DF2": -0.07, "r²SCAN+rVV10": -0.25, "optB88-vdW": -0.03, "RPBE": 0.31, "range": "0.56 eV, 339% of their mean size (0.22 eV without RPBE)", "signs": "differ, but only by RPBE's"}, "clean": {"rev-vdW-DF2": -0.03, "r²SCAN+rVV10": -0.17, "optB88-vdW": 0.01, "RPBE": 0.24}}, "rise_of_the_top_from_the_clean_face_eV": {"rev-vdW-DF2": -0.11, "r²SCAN+rVV10": -0.12, "optB88-vdW": -0.15, "RPBE": 0.01, "range": "0.16 eV, of values near zero (0.04 eV without RPBE)", "signs": "too near zero to tell"}, "rates": {"about": "By transition-state theory, at kT/h over the highest in free energy of the top and the two sides, with no tunnelling, diffusion or count of equivalent paths. Where two fragments meet, a constant is per site, and is to be multiplied by both coverages. The adsorbate's atoms vibrate harmonically on a rigid slab, with imaginary modes and those under 50 cm⁻¹ raised to that, which understates the entropy of what is loosely bound. They leave out the layer's own vibrations and the entropy of its arrangements.", "°C": [200, 300, 400], "forward": {"rev-vdW-DF2_zero_point_change_to_the_top_eV": -0.16, "rev-vdW-DF2_prefactor_over_the_top_at_300_°C_per_s": "2.5e+11", "log10_rate_constant_per_s": {"rev-vdW-DF2": [5.1, 6.2, 7.0], "r²SCAN+rVV10": [5.5, 6.5, 7.2], "optB88-vdW": [4.8, 5.9, 6.7], "RPBE": [2.1, 3.7, 4.8], "range": [3.4, 2.8, 2.4], "range_without_RPBE": [0.7, 0.6, 0.5]}}, "backward": {"rev-vdW-DF2_zero_point_change_to_the_top_eV": -0.06, "rev-vdW-DF2_prefactor_over_the_top_at_300_°C_per_s": "1.5e+13", "log10_rate_constant_per_s": {"rev-vdW-DF2": [5.1, 6.6, 7.6], "r²SCAN+rVV10": [3.6, 5.3, 6.5], "optB88-vdW": [5.2, 6.7, 7.7], "RPBE": [6.1, 7.4, 8.3], "range": [2.5, 2.1, 1.8], "range_without_RPBE": [1.6, 1.4, 1.2]}}, "from_the_gas": {"about": "Of an ideal gas that is trapped at every collision, and then either leaves or takes this step, on 15 sites a nm². It assumes a free way to where the path begins, which may be a ready hole in the layer, so the real chance may be orders of magnitude lower.", "collisions_per_site_and_s_at_10_Pa": [19000.0, 17000.0, 16000.0], "log10_chance_per_collision_if_the_way_in_is_free": {"rev-vdW-DF2": [-4.9, -4.4, -4.1], "r²SCAN+rVV10": [-3.8, -3.6, -3.4], "optB88-vdW": [-4.7, -4.3, -4.0], "RPBE": [-11.6, -10.0, -8.9], "range": [7.8, 6.4, 5.5], "range_without_RPBE": [1.1, 0.8, 0.7]}}}, "in_rev-vdW-DF2": {"apart": {"H2O*": "no bond to the slab", "H*": "H to 3 Rh", "OH*": "O to 2 Rh"}, "along_the_path": {"before": {"eV_against_the_top_on_the_structures_mesh": -0.75, "parting_O1–H3_Å": 0.98, "bonded": "no bond to the slab"}, "top": {"eV_against_the_top_on_the_structures_mesh": 0.0, "parting_O1–H3_Å": 1.53, "bonded": "O to 1 Rh; H to 1 Rh"}, "after": {"eV_against_the_top_on_the_structures_mesh": -0.56, "parting_O1–H3_Å": 3.35, "bonded": "O to 1 Rh; H to 3 Rh"}}, "at_the_top": {"bonds_to_the_slab_Å": {"O1–Rh(s)": [2.12], "H3–Rh(s)": [1.69]}, "own_bonds_Å": {"O1–H2": 0.98}, "bader_charge_e": -0.32, "bader_charges_e": {"O1": -0.97, "H2": 0.5, "H3": 0.15}, "work_function_eV": {"the_layer_alone": 3.77, "with_it": 3.87}, "wavenumbers_cm-1": "528i 120 230 340 397 667 761 1024 3569", "to_the_nearest_spectators_Å": ["H3–H(l) 2.46", "O1–H(l) 2.52", "O1–H(l) 2.77"], "structure_Å": "O1 0.00 0.00 1.92; H2 -0.06 -0.96 2.11; H3 1.34 0.09 1.17; Rh(s) -0.35 0.06 -0.17; Rh(s) 2.34 0.07 -0.19; H(l) 2.75 -1.53 2.37; H(l) -2.17 1.25 2.24; H(l) 1.42 1.80 3.48"}}, "notes": ["H2O* is bound differently on the clean face (O to 1 Rh), so the two faces' values are of unlike states.", "Some of the clean face's values are from a cell of another width."], "run_times": ["a search for a fragment's layers with the learned potential PET-MAD (196 atoms): 5,414 s on 16 vCPUs (AMD EPYC).", "anneals by molecular dynamics, and relaxations with a learned potential, and not DFT (148 atoms): 151 s on one shared H100.", "relaxations with a learned potential, and not DFT (148 atoms): 2 s on one shared H100.", "rev-vdW-DF2 relaxation of a slab in our DFT code, 4 runs (148 atoms): 280 to 813 s each on 16 vCPUs (AMD EPYC).", "rev-vdW-DF2 single point on a slab in our DFT code, with a search for lower electronic states, 4 runs (148 to 151 atoms): 108 to 2,090 s each on 16 vCPUs (AMD EPYC, Intel Xeon).", "a search for a fragment's poses with the learned potential PET-MAD (103 atoms): 349 s on 16 vCPUs (Intel Xeon).", "a search for a step's saddles with the learned potential PET-MAD, 2 runs (103 to 151 atoms): 887 to 1,545 s each on 16 vCPUs (AMD EPYC).", "a search for a fragment's poses among spectators with the learned potential PET-MAD (151 atoms): 659 s on 16 vCPUs (AMD EPYC).", "rev-vdW-DF2 search for a saddle and its ends in our DFT code, with the learned potential PET-MAD choosing the steps (151 atoms): 2,006 s on 16 vCPUs (AMD EPYC).", "r²SCAN+rVV10 single point on a slab in our DFT code, with a search for lower electronic states, 2 runs (148 to 151 atoms): 334 to 562 s each on 16 vCPUs (AMD EPYC).", "optB88-vdW single point on a slab in our DFT code, with a search for lower electronic states, 2 runs (148 to 151 atoms): 182 to 185 s each on 16 vCPUs (AMD EPYC).", "RPBE single point on a slab in our DFT code, with a search for lower electronic states, 2 runs (148 to 151 atoms): 122 to 149 s each on 16 vCPUs (AMD EPYC, Intel Xeon).", "rev-vdW-DF2 force constants of an adsorbate by finite differences in our DFT code (151 atoms): 881 s on 16 vCPUs (Intel Xeon)."]}